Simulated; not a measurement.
{"formula": "Cu2ZnGeSe4", "space_group": "I-4", "property": "a calculation that gave no result", "of": {"calculation": "the electrons' response", "settings": {"functional": "hse06"}}, "method": {"name": "the electrons' response in HSE06, for the crystal as relaxed in r²SCAN", "program": "dft"}, "notes": ["The remaining notes are on the crystal's structure and ground state.", "r²SCAN puts Cu's and Ag's filled d levels too high, so such a compound's gap is typically 0.6 to 1.1 eV too narrow, and can close."], "structure": {"cell": {"a": 5.599, "c": 11.109}, "sites": [["Cu", "2a", 0, 0, 0], ["Cu", "2c", 0, 0.5, 0.25], ["Zn", "2b", 0, 0, 0.5], ["Ge", "2d", 0, 0.5, 0.75], ["Se", "8g", 0.2462, 0.2452, 0.1256]], "relaxed_in": "r²SCAN", "starting_structure": "a calculated one from the Open Quantum Materials Database"}, "ground_state": {"method": "r²SCAN", "program": "dft", "energy_above_hull_meV_per_atom": 3, "magnetic_order": "none"}, "notes_on_the_results": {"notes": ["The hybrid's run starts from a semilocal one with whole bands filled, and that did not reach self-consistency, as can happen where it has no gap."]}, "run_times": {"this_calculation": ["HSE06 single point (8 atoms, 4×4×4 k-mesh): 27 s on 16 vCPUs (AMD EPYC).", "HSE06 DFPT permittivity and Born charges with their ground state, with its SCF unconverged, 2 runs (8 atoms, 4×4×4 k-mesh): 15 to 39 s each on 16 vCPUs (AMD EPYC).", "Together these used 22 vCPU-minutes."]}}